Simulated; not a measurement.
{"step": "CH3N(CH3)CH2CHN(CH3)CH3* → CH3N(CH3)CH2CH* + N(CH3)2*", "face": "CoSi₂(111)", "about": "Part of a network of reactions for the thermal atomic layer deposition of CoSi2 on itself. The slab was cut from the crystal at rev-vdW-DF2's lattice (a = 5.349 Å), and is 10.7 Å thick, with its lowest 50% of atoms held and Si outermost. In rev-vdW-DF2 it had the lowest surface energy of 18 endings of 9 low-index faces that aren't polar, each in its smallest cell, at chemical potentials midway between those of the film's equilibria with its two neighbouring solids. In rev-vdW-DF2's tests of this slab with Cl, CO and an adatom, a finer k-mesh than the energies' moved an energy of adsorption by up to 0.02 eV (1.6%), a wider cell (where the site was the same) by 0.01 eV (1.2%), and more held layers by 0.09 eV (7.5%), where the percentages are of those energies' mean size.", "method": "Plane-wave PAW DFT in our DFT code. rev-vdW-DF2 made the structures and vibrations, from starts that learned potentials proposed, and r²SCAN+rVV10, optB88-vdW and RPBE are single points on those structures. optB88-vdW is close kin to rev-vdW-DF2, so their agreement shows little, and RPBE has no dispersion, so it binds large fragments too weakly. A star marks what is adsorbed. Each fragment is alone in its cell on a clean face, where a film that grows is crowded and rough. Energies are electronic, with no zero-point energy unless they say so. The slab is Co36Si72, with its lowest 54 atoms held, in a cell of 1.12 nm² by 30 Å, with a dipole correction. Its k-mesh is 2×2 shifted for structures and 3×3 shifted for energies, which are extrapolated from a Gaussian smearing of 0.2 eV. Each energy had a search for lower electronic states. rev-vdW-DF2's also tested for a magnet, and the other methods have spin only where it found one. Wavenumbers are with the slab held still, so by the reduced mass the stretch of a bond to one of its atoms is too low, by up to about half where that atom is much the lighter. Reactants and products are each at their lowest found, and apart, from runs that aren't among those timed here. Atoms count as bonded within 1.22 times the sum of their covalent radii plus 0.1 Å, and hollows of different stacking aren't told apart.", "search": "The learned potential PET-MAD began 18 scans and 40 guesses with the bonds half made, and refined the lowest, which it also tried at 24 other places. Another learned potential climbed from 32 copies of the lowest tops. DFT tried 2 of the lowest paths, and a lower one may exist. Moves between sites and conformers are taken to be faster than the step. One calculator jumped between all these structures, which is the likely cause of any warning on its trajectory's energy.", "known_errors": ["Against 15 barriers of small molecules on Ru, Rh, Ir and NiAl, derived from measurements (three are those of functionals that match molecular beams, one of them RPBE), the mean absolute error was 0.41 eV (46% of the mean size) in rev-vdW-DF2, 0.50 (55%) in r²SCAN+rVV10, 0.35 (39%) in optB88-vdW and 0.16 (18%) in RPBE. On average rev-vdW-DF2 put the 7 from the gas 0.56 eV (77%) too low, the 5 splittings on the surface 0.29 eV (31%) too low and the 3 recombinations 0.28 eV (22%) too high. In rev-vdW-DF2, 29 differences between them of over 0.2 eV (0.87 on average) were 58% off, and 86% had the right sign. So rev-vdW-DF2 missed our pass mark (0.2 eV and 25%, with differences under 50% off and 85% right in sign). RPBE met it. Trends between faces are barely tested. No measured case had a halogen, a precursor or a large ligand, or was on Mo or a silicide.", "A random 162 steps were searched again on PET-MAD alone, about three times as hard and from another seed. In rev-vdW-DF2 its top was over 0.1 eV lower (about 14% of a typical barrier) in 24, and that much higher in 11. Only 10 of the lower ones were converged saddles that lead to the products, and those were at most 0.5 eV lower.", "As a test of the program alone, VASP made r²SCAN+rVV10 single points on the same structures for 1099 steps of smaller fragments without spin. Its barriers differed from our DFT code's by a mean 0.004 eV (0.6% of their mean size), and by at most 0.03."], "outcome": "The top is a saddle that was converged on DFT's forces, with a negative curvature along its mode. DFT relaxations from its two sides gave the structures before and after it. Those could stop at 0.05 eV/Å, so either may be a shelf and no true minimum.", "top_above_the_reactants_eV": {"rev-vdW-DF2": 0.61, "r²SCAN+rVV10": 0.68, "optB88-vdW": 0.56, "RPBE": 0.51, "range": "0.17 eV, 29% of their mean size (0.12 eV without RPBE)"}, "reaction_energy_eV": {"rev-vdW-DF2": -0.97, "r²SCAN+rVV10": -1.09, "optB88-vdW": -0.98, "RPBE": -1.07, "range": "0.12 eV, 12% of their mean size (0.12 eV without RPBE)", "signs": "agree"}, "rates": {"about": "By transition-state theory, at kT/h over the highest in free energy of the top and the two sides, with no tunnelling, diffusion or count of equivalent paths. Where two fragments meet, a constant is per site, and is to be multiplied by both coverages. The adsorbate's atoms vibrate harmonically on a rigid slab, with imaginary modes and those under 50 cm⁻¹ raised to that, which understates the entropy of what is loosely bound.", "°C": [200, 300, 400], "forward": {"rev-vdW-DF2_zero_point_change_to_the_top_eV": -0.11, "rev-vdW-DF2_prefactor_over_the_top_at_300_°C_per_s": "2.0e+13", "log10_rate_constant_per_s": {"rev-vdW-DF2": [7.9, 8.9, 9.6], "r²SCAN+rVV10": [7.1, 8.3, 9.1], "optB88-vdW": [8.4, 9.3, 10.0], "RPBE": [8.9, 9.8, 10.4], "range": [1.8, 1.5, 1.3], "range_without_RPBE": [1.3, 1.0, 0.9]}}, "backward": {"rev-vdW-DF2_zero_point_change_to_the_top_eV": -0.03, "rev-vdW-DF2_prefactor_over_the_top_at_300_°C_per_s": "1.1e+13", "log10_rate_constant_per_s": {"rev-vdW-DF2": [-3.4, -0.5, 1.5], "r²SCAN+rVV10": [-5.5, -2.2, 0.1], "optB88-vdW": [-3.0, -0.2, 1.8], "RPBE": [-3.4, -0.5, 1.5], "range": [2.5, 2.0, 1.7], "range_without_RPBE": [2.5, 2.0, 1.7]}}}, "in_rev-vdW-DF2": {"apart": {"CH3N(CH3)CH2CHN(CH3)CH3*": "N to 1 Si (×2); C to 1 Co", "N(CH3)2*": "N to 1 Co and 1 Si", "CH3N(CH3)CH2CH*": "C to 1 Co and 1 Si; N to 1 Si"}, "along_the_path": {"before": {"eV_against_the_top_on_the_structures_mesh": -0.6, "parting_N5–C10_Å": 1.54, "bonded": "N to 1 Si (×2); C to 1 Co"}, "top": {"eV_against_the_top_on_the_structures_mesh": 0.0, "parting_N5–C10_Å": 2.19, "bonded": "N to 1 Si (×2); C to 1 Co and 1 Si"}, "after": {"eV_against_the_top_on_the_structures_mesh": -0.43, "parting_N5–C10_Å": 2.87, "bonded": "N to 1 Si (×2); C to 1 Co and 1 Si"}}, "at_the_top": {"bonds_to_the_slab_Å": {"N5–Si(s)": [1.83], "C10–Co(s)": [1.89], "C10–Si(s)": [2.31], "N15–Si(s)": [2.04]}, "own_bonds_Å": {"C1–N5": 1.46, "N5–C6": 1.46, "C10–C12": 1.51, "C12–N15": 1.49, "N15–C16": 1.48, "N15–C20": 1.48}, "bader_charge_e": -0.86, "bader_charges_e": {"C1": 0.32, "N5": -1.24, "C6": 0.33, "C10": -0.3, "C12": 0.29, "N15": -1.12, "C16": 0.28, "C20": 0.27}, "work_function_eV": {"clean": 5.15, "with_it": 3.4}, "d_band_centre_of_the_bonded_atoms_when_clean_eV": -1.26, "largest_move_of_a_slab_atom_Å": 0.32, "wavenumbers_cm-1": "111i 82 101 119 139 159 183 204 229 243 254 258 282 288 306 342 365 427 469 492 518 550 804 910 924 949 967 1000 1025 1030 1062 1077 1109 1113 1141 1149 1215 1216 1225 1266 1322 1379 1381 1400 1403 1407 1416 1421 1422 1427 1433 1443 1447 1448 2876 2883 2895 2923 2927 2930 2933 2946 2987 3004 3006 3013 3015 3038 3044", "structure_Å": "C1 0.00 0.00 2.75; H2 0.38 0.89 2.24; H3 -0.31 0.25 3.78; H4 0.84 -0.72 2.82; N5 -1.11 -0.59 2.01; C6 -1.67 -1.72 2.74; H7 -2.52 -2.15 2.19; H8 -0.92 -2.52 2.85; H9 -2.01 -1.40 3.74; C10 -2.85 0.62 1.49; H11 -3.41 -0.12 2.07; C12 -2.40 1.80 2.32; H13 -1.41 2.15 1.99; H14 -2.37 1.59 3.40; N15 -3.32 2.95 2.09; C16 -2.81 4.19 2.73; H17 -3.44 5.03 2.42; H18 -1.78 4.37 2.38; H19 -2.83 4.07 3.82; C20 -4.67 2.65 2.62; H21 -5.32 3.52 2.45; H22 -4.60 2.43 3.70; H23 -5.10 1.78 2.09; Si(s) -1.25 -0.44 0.19; Co(s) -3.21 0.76 -0.37; Si(s) -3.32 3.04 0.05"}}, "run_times": ["a search for a fragment's poses with the learned potential PET-MAD (131 atoms): 863 s on 16 vCPUs (AMD EPYC).", "a search for a step's saddles with the learned potential PET-MAD (131 atoms): 4,105 s on 16 vCPUs (Intel Xeon).", "rev-vdW-DF2 search for a saddle and its ends in our DFT code, with the learned potential PET-MAD choosing the steps (131 atoms): 648 s on 16 vCPUs (AMD EPYC).", "rev-vdW-DF2 relaxation of a slab in our DFT code (108 atoms): 32 s on 16 vCPUs (AMD EPYC).", "rev-vdW-DF2 single point on a slab in our DFT code, with a search for lower electronic states, 3 runs (108 to 131 atoms): 27 to 727 s each on 16 vCPUs (AMD EPYC, Intel Xeon).", "r²SCAN+rVV10 single point on a slab in our DFT code, with a search for lower electronic states, 2 runs (108 to 131 atoms): 159 to 207 s each on 16 vCPUs (AMD EPYC).", "optB88-vdW single point on a slab in our DFT code, with a search for lower electronic states, 2 runs (108 to 131 atoms): 43 to 92 s each on 16 vCPUs (AMD EPYC, Intel Xeon).", "RPBE single point on a slab in our DFT code, with a search for lower electronic states, 2 runs (108 to 131 atoms): 38 to 47 s each on 16 vCPUs (AMD EPYC).", "searches for saddles and their ends with a learned potential, and not DFT (131 atoms): 27 s on one shared H100.", "rev-vdW-DF2 force constants of an adsorbate by finite differences in our DFT code, 4 runs (131 atoms): 755 to 1,411 s each on 16 vCPUs (AMD EPYC, Intel Xeon)."]}